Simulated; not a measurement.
{"formula": "Ba5Al5Pb", "space_group": "P-6m2", "property": "orbital make-up of the electronic states", "method": {"name": "r²SCAN, with Löwdin's projections of the states", "program": "our DFT code", "known_error": "In our tests on 61 crystals, our DFT code and VASP agreed within 0.05 eV on a centre and 1 point on a share nine times in ten, but another choice of orbitals often changes a share by 10 to 60% of itself, and typically moves a centre by 0.1 eV, or by 0.3 for an early metal's d and 0.7 for a metal's p."}, "notes": ["Our DFT code projects the states on free atoms' orbitals, made orthogonal by Löwdin's method, and our own script averages over energy, so counts and shares are approximate.", "A shell's centre is the mean energy of the middle 80% of its filled states, over all its element's atoms, and its marks are the means around their 10% and 90% points. Its count includes its share of the bonds, so a formally empty shell has one too.", "Energies are from the Fermi level, and states are counted down to −17 eV. A shell may have gaps between its marks, so its centre is a mean and needn't be a level. Weight in a distant band can pull a mark far out, and the centre too.", "Densities of states are of both spins, and are converged to about 5%, except beside narrow peaks and in dips. Those at the Fermi level are averaged over about 0.1 eV, so beside a steep edge they take in its tail.", "The rest of the states lies in shells that aren't named, such as most elements' outer s, or in no orbital, as between the atoms. Most metals' empty p shells aren't projected on, so their neighbours' counts and shares take in part of that weight.", "The empty d shell of Ba is projected on for the shares, and not for the counts.", "The d shell of Ba is wide enough to take in part of the neighbours' states, so its weight at the Fermi level can be too high.", "These states are calculated without spin–orbit coupling, which would split Ba 5p and Pb 6p."], "structure": {"cell": {"a": 6.076, "c": 11.281}, "sites": [["Ba", "1a", 0, 0, 0], ["Ba", "2h", "1/3", "2/3", 0.3286], ["Ba", "2i", "2/3", "1/3", 0.2025], ["Al", "2g", 0, 0, 0.3258], ["Al", "3k", 0.8221, 0.1779, 0.5], ["Pb", "1c", "1/3", "2/3", 0]], "relaxed_in": "r²SCAN", "starting_structure": "a calculated one from the Materials Project"}, "values": {"filled_shells": {"Ba 5p": {"electrons_per_atom": 6.0, "centre_eV": -14.08, "lower_mark_eV": -14.7, "upper_mark_eV": -13.7}, "Al 3p": {"electrons_per_atom": 2.6, "centre_eV": -2.14, "lower_mark_eV": -6.7, "upper_mark_eV": -0.4}, "Pb 6s": {"electrons_per_atom": 1.8, "centre_eV": -7.68, "lower_mark_eV": -7.8, "upper_mark_eV": -7.6}, "Pb 6p": {"electrons_per_atom": 4.2, "centre_eV": -0.84, "lower_mark_eV": -1.7, "upper_mark_eV": -0.3}}, "states_at_the_fermi_level_per_eV_per_atom": 0.33, "mean_states_per_eV_per_atom_in_ranges_from_the_fermi_level": {"−1.5 to 0 eV": 0.79, "−0.3 to 0 eV": 0.56, "0 to 0.3 eV": 0.25, "0 to 1.5 eV": 0.54}, "shares_at_the_fermi_level_percent": {"Al 3p": 43, "Ba 5d": 39, "Pb 6p": 9, "the rest": 9}, "states_at_the_fermi_level_per_eV_per_atom_of_its_element": {"Ba 5d": 0.28, "Al 3p": 0.31, "Pb 6s": 0.003, "Pb 6p": 0.34}}, "ground_state": {"method": "r²SCAN", "program": "our DFT code", "energy_above_hull_meV_per_atom": 0, "magnetic_order": "none"}, "notes_on_the_results": {"notes": ["Within 1.5 eV of the Fermi level the density of states, per eV and atom and averaged over about 0.1 eV, is highest (1.19) at −1.05 eV. It stays above half of that from −1.48 to −0.73 eV. Within 1.5 eV of the Fermi level it is lowest (0.15) at +0.35 eV."]}, "run_times": {"this_property": ["Our DFT code, r²SCAN single point with density of states, 2 runs (11 atoms, 196 k-points, 1,014-point k-mesh for the density of states): 28 to 31 s each on 16 vCPUs (AMD EPYC).", "Of these, the runs added for the analysis of the shells (methods run: r²SCAN) used 8.3 vCPU-minutes.", "Of these, the runs added for the analysis of the Fermi level (methods run: r²SCAN) used 7.5 vCPU-minutes.", "A calculation may also rest on runs that weren't added for it."]}}